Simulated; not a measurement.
{"formula": "CePt2B", "space_group": "P6_222", "property": "Bader charges", "method": {"name": "r²SCAN, with Bader's analysis of the density", "program": "our DFT code", "known_error": "In our tests on over 100 crystals, our DFT code's and VASP's mean charges of an element differed by 0.01 e in the median, and by about 0.3 e at most, in perchlorates, where our DFT code's match a calculation with all the electrons."}, "notes": ["A Bader charge is not an oxidation state: in a salt it's usually smaller, and in an alloy it also counts how the atoms share the space.", "Our own script averages the atoms' charges, and gives any maximum of the density on a bond between two like atoms of a non-metal or metalloid to those atoms.", "Electrons between the atoms, as in an electride, count as an atom's unless the density has a maximum there.", "The values leave out spin–orbit coupling.", "The remaining notes are on the crystal's structure and ground state.", "r²SCAN leaves the 4f electron of trivalent Ce at the Fermi level, which can make an insulator a metal. A partly filled 4f shell has several states in r²SCAN, and a calculation can end in one that is up to 0.1 eV per atom above the lowest.", "r²SCAN can give a metal moments that are too large, or that the real one lacks, and can choose the wrong order."], "caution": "The crystal's structure or ground state is in some doubt; see the notes after the results.", "structure": {"cell": {"a": 5.481, "c": 7.972}, "sites": [["Ce", "3c", 0.5, 0, 0], ["Pt", "6i", 0.1533, 0.3066, 0], ["B", "3d", 0.5, 0, 0.5]], "relaxed_in": "r²SCAN", "starting_structure": "a measured one from the Crystallography Open Database"}, "values": {"mean_charges_e": {"Ce": 1.67, "Pt": -0.95, "B": 0.23}, "mean_basin_volumes_Å3": {"Ce": 18.6, "Pt": 21.6, "B": 7.3}}, "ground_state": {"method": "r²SCAN", "program": "our DFT code", "energy_above_hull_meV_per_atom": 0, "magnetic_order": "ferromagnetic", "kind_of_order_is_decided_in_this_method": false}, "notes_on_the_results": {"notes": ["The remaining notes are on the crystal's structure and ground state.", "The magnetic order is undecided, since the lowest states are too close to rank with confidence.", "The magnetic order is in doubt, since the runs that ranked the orders may have filled the orbitals differently."]}, "run_times": {"this_property": ["Our DFT code, r²SCAN single point with Bader charges (12 atoms, 567 k-points, spin-polarised): 3.3 min on 16 vCPUs (Intel Xeon)."]}}